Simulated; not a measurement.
{"formula": "VMn2Rh", "space_group": "P4/mmm", "property": "magnetic moments under pressure", "method": {"name": "r²SCAN, from cells of slightly less and more volume with the shape and atoms relaxed, at 0 K", "program": "dft", "known_error": "In our tests of r²SCAN on three strongly magnetic metals, the net moment's fall with pressure was within 12% of the measured one in two of them, but three times too small in YFe₂, and in 29 crystals whose d ln m/d ln V was 1 or more, another meta-GGA found no magnetic order in half, and typically differed by a factor of two in the rest."}, "notes": ["r²SCAN can give V, Cr or Mn moments that are too large, or that the real metal lacks, and may then make it far too soft. In one test, on ten metals in which a third or more of the atoms were of those elements and had at least 1 μB, three bulk moduli were 24 to 43% below the measured ones, and the rest within 18%.", "The remaining notes are on the crystal's structure and ground state.", "r²SCAN can give a metal moments that are too large, or that the real one lacks, and can choose the wrong order.", "r²SCAN's large moments on Mn made several metals' volumes over 5% too large in our tests."], "values": {"log_moment_slope_with_log_volume": 0.75, "hydrostatic_bulk_modulus_GPa": 147}, "structure": {"cell": {"a": 4.23, "c": 3.071}, "sites": [["V", "1a", 0, 0, 0], ["Mn", "2e", 0, 0.5, 0.5], ["Rh", "1c", 0.5, 0.5, 0]], "relaxed_in": "r²SCAN", "starting_structure": "a calculated one from the Alexandria database"}, "ground_state": {"method": "r²SCAN", "program": "dft", "energy_above_hull_meV_per_atom": 0, "magnetic_order": "ferrimagnetic"}, "notes_on_the_results": {"notes": ["With 2% less and more volume (steps of 0.02 in ln V), and the shape and atoms relaxed, in the same magnetic order, the pressure changes by +3.09 and −2.79 GPa, which is a bulk modulus of 147 GPa. Each 1% of volume changes a by 0.34% and c by 0.32%.", "The integral of the spin density's size, which is 2.58 μB per atom, changes by −1.51% when squeezed and by +1.49% when stretched, so d ln m/d ln V is 0.75. The net moment changes by −0.020 and +0.023 μB per formula unit."]}, "run_times": {"this_property": ["r²SCAN relaxation in a fixed cell, 5 runs (4 atoms, 3,630 k-points, spin-polarised, 1 step): 10 to 23 s each on 16 vCPUs (Intel Xeon), summing to 78 s."]}}